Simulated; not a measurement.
{"formula": "SrV6O11", "space_group": "P6_3/mmc", "property": "surface energy and work function", "of": {"face": "(1 0 -1 1)", "terminations": ["O (out of 4 O), with V at 0.42 Å beneath it as cut", "3 O (out of 4 O), with V at 0.49 Å and VO4 at 0.77 Å beneath it as cut"]}, "method": {"name": "r²SCAN on a slab", "program": "dft", "known_error": "In our r²SCAN tests on four faces of Fe and Ni, work functions were 0.25 to 1.0 eV too low, and Fe's mean surface energy matched measurement; other magnets' are untested."}, "notes": ["Those differ slightly, which adds to the error of any difference between the runs, and can by itself fail a check.", "The slab was started in the crystal's magnetic order, and no other was tried at the face.", "The surface stress is rough: in our test on one face of a metal, it went from 0.8 to 1.9 N/m with the mesh and the thickness.", "The moments are sizes, for each element's outermost atoms, however deep those lie. Each is within a sphere whose radius is about 0.4 of its atom's shortest bond, so a change in that bond at the face changes the value by that alone.", "The cut shares one plane's atoms unevenly between the two sides, and a face that ends in a whole plane can have very different values.", "The cut breaks 16.1 V–O (1.83 to 2.02 Å) and 8.7 Sr–O (2.73 to 2.90 Å) bonds per nm², for the two new faces together.", "The slab's two sides differ, so its energy and stress are their means, and any pair of numbers is in the order of the terminations.", "The slab's atoms weren't shaken in DFT, so any distortion that orders the orbitals at the face may have been missed. In our tests with a U on six faces whose ions have a choice of orbitals, shaking lowered two surface energies, by 12 and 23%.", "The slab is bare and stoichiometric. A learned potential (PET-OMat) chose its cut and starting positions, from which r²SCAN relaxed it, with its middle held. A reconstruction may have been missed, and no other thickness was tried.", "The remaining notes are on the crystal's structure and ground state.", "Without a U, r²SCAN can turn an insulating oxide or halide with moments into a metal.", "r²SCAN can give a metal moments that are too large, or that the real one lacks, and can choose the wrong order."], "caution": "Some of these results are doubtful; see the notes after them.", "structure": {"cell": {"a": 5.785, "c": 13.054}, "sites": [["Sr", "2c", "1/3", "2/3", 0.25], ["V", "2d", "1/3", "2/3", 0.75], ["V", "4e", 0, 0, 0.1474], ["V", "6g", 0.5, 0, 0], ["O", "4f", "1/3", "2/3", 0.5864], ["O", "6h", 0.8495, 0.699, 0.25], ["O", "12k", 0.1721, 0.3442, 0.0811]], "relaxed_in": "r²SCAN", "starting_structure": "a calculated one from the Materials Project", "slab": {"atoms": 108, "thickness_A": 14.0, "surface_cell": {"a": 5.78, "b": 14.28, "gamma": 78.3}}}, "values": {"mean_surface_energy_J_per_m2": 1.42, "work_function_eV": [3.39, 4.66], "mean_tensile_surface_stress_averaged_over_directions_N_per_m": 0.5, "outer_atoms_move_out_from_slab_middle_A": [{"O": 0.12}, {"O": -0.18}], "moment_within_spheres_of_topmost_atoms_μB": [{"V": 1.35}, {"V": 1.05}], "their_moment_within_spheres_in_the_crystal_μB": [{"V": 1.34}, {"V": 1.34}]}, "ground_state": {"method": "r²SCAN", "program": "dft", "energy_above_hull_meV_per_atom": 0, "magnetic_order": "ferromagnetic"}, "notes_on_the_results": {"notes": ["Relaxing moves O atoms by up to 1.5 Å, so the values are of a face that has rearranged, and may no longer end as it was cut.", "In r²SCAN+U (U = 1 eV on V) the crystal is a metal. Here it's relaxed and cut without the U, which our slabs keep only for closed shells, or for magnets with a clear gap. The slab's d or f electrons may still have settled in other orbitals than the crystal's, which isn't checked directly.", "Another cut of this face gives 1.35 J/m², as the mean of its two sides.", "The remaining notes are on the crystal's structure and ground state.", "Learned potentials relaxed some other structures of this formula and put them higher, and DFT didn't calculate them, so one may still be lower.", "The V ions lie on a symmetry axis and, by a rough count from the net moment, may have their d level partly filled, and no run started from a Jahn–Teller distortion that alternates from ion to ion. So r²SCAN could have missed a gap that needs such a distortion, or an order of the orbitals or charges."]}, "run_times": {"this_property": ["The learned potential PET-OMat, first guess at the structure, which DFT may not use (36 atoms): 9 s on 4 vCPUs (Intel Xeon).", "The learned potential PET-OMat, screening and relaxations of candidate slabs, 6 runs: from 8 s (at most 96 atoms) to 7.3 min (at most 163 atoms, 7 faces) on 16 vCPUs (Intel Xeon), summing to 15 min.", "r²SCAN relaxation in a fixed cell, 3 runs (spin-polarised, cell with vacuum): from 86 s (36 atoms, 49 k-points, 8 steps) to 8.2 min (108 atoms, 21 k-points, 8 steps) on 16 vCPUs (AMD EPYC), summing to 17 min.", "r²SCAN single point, 6 runs (spin-polarised): from 36 s (36 atoms, 500 k-points) to 8.6 min (108 atoms, 50 k-points, cell with vacuum) on 16 vCPUs (AMD EPYC), summing to 26 min.", "r²SCAN single point, 2 runs (108 atoms, 40 k-points, spin-polarised, cell with vacuum): 7.5 to 11 min each on 32 vCPUs (AMD EPYC).", "r²SCAN relaxation in a fixed cell, unfinished (108 atoms, 21 k-points, spin-polarised, cell with vacuum): 10 h on 16 vCPUs (AMD EPYC).", "r²SCAN relaxation in a fixed cell, 2 runs (108 atoms, 21 k-points, spin-polarised, cell with vacuum): 7.3 h (13 steps) and 9.2 h (18 steps) on 16 vCPUs (AMD EPYC).", "Together these used 450 vCPU-hours.", "These runs were for 6 cuts of its faces together."]}}